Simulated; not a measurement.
{"formula": "CaMg2Ga2", "space_group": "I4/mmm", "property": "electric field gradients and quadrupole couplings", "method": {"name": "r²SCAN", "program": "dft", "known_error": "In our tests on 74 crystals, 83 quadrupole couplings of various elements lay typically 10% from the measured ones, and within 25% four times in five, though small ones can be far off."}, "notes": ["The gradients are for atoms at rest. Vzz is the tensor's principal value of largest size. A coupling is the size of eQVzz/h, for the isotope's tabulated quadrupole moment Q (Stone, IAEA, INDC(NDS)-0833, 2021)."], "caution": "Some of these results are doubtful; see the notes after them.", "structure": {"cell": {"a": 4.357, "c": 11.86}, "sites": [["Ca", "2a", 0, 0, 0], ["Mg", "4d", 0, 0.5, 0.25], ["Ga", "4e", 0, 0, 0.3969]], "relaxed_in": "r²SCAN", "starting_structure": "a calculated one from the Alexandria database"}, "values": {"sites": {"Ca": {"Vzz_1e21_V_per_m2": 1.11, "asymmetry": 0.0, "isotope": "43Ca", "quadrupole_coupling_size_MHz": 1.09, "highest_NQR_line_MHz": 0.235}, "Mg": {"Vzz_1e21_V_per_m2": -0.62, "asymmetry": 0.0, "isotope": "25Mg", "quadrupole_coupling_size_MHz": 2.97, "highest_NQR_line_MHz": 0.891}, "Ga": {"Vzz_1e21_V_per_m2": -3.68, "asymmetry": 0.0, "Vzz_axis": "along c (towards a neighbouring Ga)", "isotope": "69Ga", "quadrupole_coupling_size_MHz": 15.2, "highest_NQR_line_MHz": 7.6}}}, "ground_state": {"method": "r²SCAN", "program": "dft", "energy_above_hull_meV_per_atom": 0, "magnetic_order": "none"}, "notes_on_the_results": {"notes": ["By Löwdin's projections, Ga's p orbital along the axis of Vzz holds 1.03 electrons, and the two across it 1.05 each on average. These counts move charge from anions to cations, so they compare only between sites with like neighbours, and to about 0.03 electron. In our tests an imbalance of under 0.2 electron followed the gradient poorly.", "At Ca and Mg, a coarser mesh of k-points may change the gradient by up to a quarter, or by 0.04 × 10²¹ V/m² where it is small."]}, "run_times": {"this_property": ["r²SCAN single point with electric field gradients (5 atoms, 4,000 k-points): 9 s on 16 vCPUs (AMD EPYC).", "r²SCAN single point with electric field gradients (5 atoms, 1,728 k-points): 15 s on 4 vCPUs (AMD EPYC).", "r²SCAN single point (5 atoms, 864 k-points): 12 s on 4 vCPUs (AMD EPYC).", "Together these used 4.2 vCPU-minutes."]}}